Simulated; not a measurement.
{"formula": "CaPt2GaGe", "space_group": "P4/nmm", "property": "electric field gradients and quadrupole couplings", "method": {"name": "r²SCAN", "program": "dft", "known_error": "These runs use's own PAW data, which differ from the ground state's."}, "notes": ["The gradients are for atoms at rest. Vzz is the tensor's principal value of largest size. A coupling is the size of eQVzz/h, for the isotope's tabulated quadrupole moment Q (Stone, IAEA, INDC(NDS)-0833, 2021). A site's number counts its element's sites in the structure's order.", "Spin–orbit coupling is left out, which can move the gradients at and beside Pt. In our tests it moved some heavy elements' by next to nothing, and Bi's in Bi₂Se₃ by over half."], "caution": "Some of these results are doubtful; see the notes after them.", "structure": {"origin_choice": 2, "cell": {"a": 4.184, "c": 10.639}, "sites": [["Ca", "2c", 0.25, 0.25, 0.2494], ["Pt", "2a", 0.75, 0.25, 0], ["Pt", "2c", 0.25, 0.25, 0.637], ["Ga", "2b", 0.75, 0.25, 0.5], ["Ge", "2c", 0.25, 0.25, 0.8675]], "relaxed_in": "r²SCAN", "starting_structure": "a calculated one from the Open Quantum Materials Database"}, "values": {"sites": {"Ca": {"Vzz_1e21_V_per_m2": 1.14, "asymmetry": 0.0, "isotope": "43Ca", "quadrupole_coupling_size_MHz": 1.12, "highest_NQR_line_MHz": 0.24}, "Pt1": {"Vzz_1e21_V_per_m2": 3.33, "asymmetry": 0.0, "Vzz_axis": "along c"}, "Pt2": {"Vzz_1e21_V_per_m2": -9.05, "asymmetry": 0.0, "Vzz_axis": "along c (towards a neighbouring Ge)"}, "Ga": {"Vzz_1e21_V_per_m2": -3.25, "asymmetry": 0.0, "isotope": "69Ga", "quadrupole_coupling_size_MHz": 13.4, "highest_NQR_line_MHz": 6.72}, "Ge": {"Vzz_1e21_V_per_m2": -4.17, "asymmetry": 0.0, "isotope": "73Ge", "quadrupole_coupling_size_MHz": 19.8, "highest_NQR_line_MHz": 3.29}}}, "ground_state": {"method": "r²SCAN", "program": "dft", "energy_above_hull_meV_per_atom": 0, "magnetic_order": "none"}, "notes_on_the_results": {"notes": ["At Pt1, a coarser mesh of k-points changes the gradient by 10%.", "By Löwdin's projections in the DFT code, Pt1's d orbitals hold 9.00 electrons, and dxy + dx²−y² − (dxz + dyz)/2 − dz² is −0.05, with z along the axis of Vzz; Pt2's d orbitals hold 9.04 electrons, and dxy + dx²−y² − (dxz + dyz)/2 − dz² is +0.06, with z along the axis of Vzz. These counts move charge from anions to cations, so they compare only between sites with like neighbours, and to about 0.03 electron. A positive imbalance makes Vzz more positive, but uneven p orbitals, which aren't counted, often outweigh it.", "The gradient at Pt1 and Pt2 is what is left of large parts that cancel.", "At Ca, Ga and Ge, a coarser mesh of k-points may change the gradient by up to a quarter, or by 0.04 × 10²¹ V/m² where it is small.", "We haven't compared a gradient at Pt1 and Pt2 with measurement, so the known error doesn't cover it."]}, "run_times": {"this_property": ["r²SCAN single point with electric field gradients (10 atoms, 2,250 k-points): 2.6 min on 4 vCPUs (Intel Xeon).", "r²SCAN single point with electric field gradients on a coarser k-mesh as a check (10 atoms, 968 k-points): 56 s on 4 vCPUs (Intel Xeon).", "r²SCAN single point (10 atoms, 486 k-points): 26 s on 4 vCPUs (AMD EPYC).", "Together these used 16 vCPU-minutes."]}}